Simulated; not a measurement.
{"formula": "Ti3O3N2", "space_group": "Cm", "property": "infrared spectrum", "method": {"name": "r²SCAN, from the harmonic vibrations at Γ and the Born charges", "program": "dft", "known_error": "In our tests of r²SCAN on 200 measured infrared and Raman lines of 41 crystals, half of the frequencies were within 1.6% and nine in ten within 7%, soft ones worst, but no intensity was compared with a measurement."}, "notes": ["By symmetry, the optical modes are 30A′ + 15A″, seen in both Raman and infrared spectra.", "Only a few kinds of bond are examined in naming a mode's motion, so it may also stretch others.", "The lines are at their harmonic, transverse frequencies. Stability away from Γ wasn't calculated. Intensities are areas, averaged over directions and for a mole of the formula as it's written. A relative one has the largest as 100. Brackets give the direction of the field that is absorbed. Only the main shares of the kinetic energy are given.", "The remaining notes are on the crystal's structure and ground state.", "The gap in r²SCAN is typically 20 to 30% too narrow, by our tests."], "values": {"infrared_active_lines": 45, "strongest_line_cm-1": 408, "its_intensity_km_per_mol": 7350, "total_intensity_km_per_mol": 19893, "highest_polar_longitudinal_frequency_cm-1": 864, "lines": [{"frequency_cm-1": 139, "symmetry": "A′ (⊥ b)", "relative_intensity": 3, "raman_active": true, "kinetic_energy": "Ti 68%, O 19%"}, {"frequency_cm-1": 140, "symmetry": "A″ (∥ b)", "relative_intensity": 0, "raman_active": true, "kinetic_energy": "Ti 70%, O 27%"}, {"frequency_cm-1": 147, "symmetry": "A″ (∥ b)", "relative_intensity": 0, "raman_active": true, "kinetic_energy": "Ti 72%, O 27%"}, {"frequency_cm-1": 162, "symmetry": "A″ (∥ b)", "relative_intensity": 0, "raman_active": true, "kinetic_energy": "O 80%, Ti 19%"}, {"frequency_cm-1": 167, "symmetry": "A′ (⊥ b)", "relative_intensity": 0, "raman_active": true, "kinetic_energy": "Ti 81%"}, {"frequency_cm-1": 176, "symmetry": "A′ (⊥ b)", "relative_intensity": 7, "raman_active": true, "kinetic_energy": "Ti 93%"}, {"frequency_cm-1": 195, "symmetry": "A″ (∥ b)", "relative_intensity": 0, "raman_active": true, "kinetic_energy": "Ti 95%"}, {"frequency_cm-1": 199, "symmetry": "A″ (∥ b)", "relative_intensity": 0, "raman_active": true, "kinetic_energy": "Ti 83%, O 16%"}, {"frequency_cm-1": 205, "symmetry": "A″ (∥ b)", "relative_intensity": 0, "raman_active": true, "kinetic_energy": "Ti 58%, O 40%"}, {"frequency_cm-1": 238, "symmetry": "A′ (⊥ b)", "relative_intensity": 0, "raman_active": true, "kinetic_energy": "Ti 78%, O 18%"}, {"frequency_cm-1": 242, "symmetry": "A′ (⊥ b)", "relative_intensity": 10, "raman_active": true, "kinetic_energy": "Ti 67%, O 23%"}, {"frequency_cm-1": 244, "symmetry": "A″ (∥ b)", "relative_intensity": 0, "raman_active": true, "kinetic_energy": "Ti 61%, O 39%"}, {"frequency_cm-1": 261, "symmetry": "A″ (∥ b)", "relative_intensity": 0, "raman_active": true, "kinetic_energy": "O 72%, Ti 27%"}, {"frequency_cm-1": 269, "symmetry": "A′ (⊥ b)", "relative_intensity": 1, "raman_active": true, "kinetic_energy": "Ti 66%, O 20%"}, {"frequency_cm-1": 277, "symmetry": "A′ (⊥ b)", "relative_intensity": 28, "raman_active": true, "kinetic_energy": "Ti 70%, O 21%", "motion": "stretches Ti–O"}, {"frequency_cm-1": 282, "symmetry": "A″ (∥ b)", "relative_intensity": 8, "raman_active": true, "kinetic_energy": "O 81%, Ti 19%"}, {"frequency_cm-1": 294, "symmetry": "A′ (⊥ b)", "relative_intensity": 4, "raman_active": true, "kinetic_energy": "O 62%, Ti 25%", "motion": "stretches Ti–O"}, {"frequency_cm-1": 296, "symmetry": "A′ (⊥ b)", "relative_intensity": 14, "raman_active": true, "kinetic_energy": "O 47%, Ti 36%, N 17%"}, {"frequency_cm-1": 326, "symmetry": "A′ (⊥ b)", "relative_intensity": 6, "raman_active": true, "kinetic_energy": "O 53%, Ti 40%", "motion": "stretches Ti–O"}, {"frequency_cm-1": 347, "symmetry": "A′ (⊥ b)", "relative_intensity": 3, "raman_active": true, "kinetic_energy": "O 60%, Ti 26%", "motion": "stretches Ti–O"}, {"frequency_cm-1": 356, "symmetry": "A′ (⊥ b)", "relative_intensity": 1, "raman_active": true, "kinetic_energy": "Ti 72%, O 21%"}, {"frequency_cm-1": 376, "symmetry": "A′ (⊥ b)", "relative_intensity": 2, "raman_active": true, "kinetic_energy": "Ti 50%, N 31%, O 19%"}, {"frequency_cm-1": 402, "symmetry": "A′ (⊥ b)", "relative_intensity": 1, "raman_active": true, "kinetic_energy": "O 54%, Ti 34%"}, {"frequency_cm-1": 408, "symmetry": "A″ (∥ b)", "relative_intensity": 100, "raman_active": true, "kinetic_energy": "N 45%, O 37%, Ti 18%", "motion": "stretches Ti–O"}, {"frequency_cm-1": 425, "symmetry": "A′ (⊥ b)", "relative_intensity": 21, "raman_active": true, "kinetic_energy": "N 48%, Ti 27%, O 25%"}, {"frequency_cm-1": 429, "symmetry": "A′ (⊥ b)", "relative_intensity": 2, "raman_active": true, "kinetic_energy": "O 63%, Ti 19%, N 18%", "motion": "stretches Ti–O"}, {"frequency_cm-1": 449, "symmetry": "A′ (⊥ b)", "relative_intensity": 4, "raman_active": true, "kinetic_energy": "Ti 70%, O 28%"}, {"frequency_cm-1": 466, "symmetry": "A″ (∥ b)", "relative_intensity": 2, "raman_active": true, "kinetic_energy": "N 51%, O 43%", "motion": "stretches Ti–O"}, {"frequency_cm-1": 491, "symmetry": "A′ (⊥ b)", "relative_intensity": 3, "raman_active": true, "kinetic_energy": "O 41%, N 40%, Ti 19%"}, {"frequency_cm-1": 500, "symmetry": "A″ (∥ b)", "relative_intensity": 2, "raman_active": true, "kinetic_energy": "N 74%, O 20%"}, {"frequency_cm-1": 503, "symmetry": "A′ (⊥ b)", "relative_intensity": 3, "raman_active": true, "kinetic_energy": "O 43%, N 41%, Ti 16%"}, {"frequency_cm-1": 510, "symmetry": "A′ (⊥ b)", "relative_intensity": 14, "raman_active": true, "kinetic_energy": "N 48%, O 32%, Ti 20%", "motion": "stretches Ti–O"}, {"frequency_cm-1": 528, "symmetry": "A′ (⊥ b)", "relative_intensity": 5, "raman_active": true, "kinetic_energy": "N 53%, O 27%, Ti 20%"}, {"frequency_cm-1": 541, "symmetry": "A′ (⊥ b)", "relative_intensity": 4, "raman_active": true, "kinetic_energy": "O 60%, N 33%", "motion": "stretches Ti–O"}, {"frequency_cm-1": 550, "symmetry": "A′ (⊥ b)", "relative_intensity": 5, "raman_active": true, "kinetic_energy": "N 51%, O 43%"}, {"frequency_cm-1": 585, "symmetry": "A′ (⊥ b)", "relative_intensity": 0, "raman_active": true, "kinetic_energy": "N 59%, O 34%"}, {"frequency_cm-1": 596, "symmetry": "A′ (⊥ b)", "relative_intensity": 0, "raman_active": true, "kinetic_energy": "O 60%, N 34%", "motion": "stretches Ti–O"}, {"frequency_cm-1": 609, "symmetry": "A″ (∥ b)", "relative_intensity": 2, "raman_active": true, "kinetic_energy": "N 60%, O 39%", "motion": "stretches Ti–O"}, {"frequency_cm-1": 620, "symmetry": "A″ (∥ b)", "relative_intensity": 0, "raman_active": true, "kinetic_energy": "N 71%, O 28%"}, {"frequency_cm-1": 666, "symmetry": "A′ (⊥ b)", "relative_intensity": 1, "raman_active": true, "kinetic_energy": "O 46%, N 43%", "motion": "stretches Ti–O"}, {"frequency_cm-1": 667, "symmetry": "A″ (∥ b)", "relative_intensity": 0, "raman_active": true, "kinetic_energy": "N 76%, O 24%"}, {"frequency_cm-1": 687, "symmetry": "A′ (⊥ b)", "relative_intensity": 3, "raman_active": true, "kinetic_energy": "N 50%, O 47%", "motion": "stretches Ti–O"}, {"frequency_cm-1": 735, "symmetry": "A′ (⊥ b)", "relative_intensity": 0, "raman_active": true, "kinetic_energy": "O 49%, N 40%", "motion": "stretches Ti–O"}, {"frequency_cm-1": 762, "symmetry": "A′ (⊥ b)", "relative_intensity": 0, "raman_active": true, "kinetic_energy": "O 54%, N 35%", "motion": "stretches Ti–O"}, {"frequency_cm-1": 769, "symmetry": "A′ (⊥ b)", "relative_intensity": 6, "raman_active": true, "kinetic_energy": "O 71%, N 22%", "motion": "stretches Ti–O"}]}, "structure": {"cell": {"a": 9.694, "b": 3.821, "c": 9.836, "beta": 90.53}, "sites": [["Ti", "2a", 0, 0, 0], ["Ti", "2a", 0.0014, 0, 0.3748], ["Ti", "2a", 0.0543, 0, 0.6832], ["Ti", "2a", 0.6549, 0, 0.1916], ["Ti", "2a", 0.7138, 0, 0.4907], ["Ti", "2a", 0.7195, 0, 0.8739], ["O", "2a", 0.5389, 0, 0.0047], ["O", "2a", 0.6077, 0, 0.6855], ["O", "2a", 0.807, 0, 0.0492], ["O", "2a", 0.8089, 0, 0.3159], ["O", "2a", 0.8961, 0, 0.8117], ["O", "2a", 0.9017, 0, 0.5518], ["N", "2a", 0.0918, 0, 0.1791], ["N", "2a", 0.1591, 0, 0.8622], ["N", "2a", 0.1647, 0, 0.5137], ["N", "2a", 0.5487, 0, 0.3611]], "relaxed_in": "r²SCAN", "starting_structure": "a calculated one from the Alexandria database"}, "ground_state": {"method": "r²SCAN", "program": "dft", "energy_above_hull_meV_per_atom": 10, "magnetic_order": "none"}, "notes_on_the_results": {"notes": ["The Born charges, as means over directions and each element's atoms, are 5.65 for Ti, −3.02 for O and −3.95 for N. A line's dipole needn't follow from the mean Born charges, since their principal values run from 4.01 to 8.26 for Ti, from −5.36 to −0.85 for O and from −6.28 to −1.63 for N."]}, "run_times": {"this_property": ["r²SCAN DFPT Γ-point phonons, permittivity and Born charges with their ground state (16 atoms, 80 k-points, further k-points of its own for the field's response): 59 s on 16 vCPUs (AMD EPYC)."]}}